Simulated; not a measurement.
{"formula": "Pd3CuAu2", "space_group": "Cmmm", "property": "electric field gradients and quadrupole couplings", "method": {"name": "r²SCAN", "program": "dft", "known_error": "In our tests on 74 crystals, 83 quadrupole couplings of various elements lay typically 10% from the measured ones, and within 25% four times in five, though small ones can be far off."}, "notes": ["Spin–orbit coupling is left out, which can move the gradients at and beside Au. In our tests it moved some heavy elements' by next to nothing, and Bi's in Bi₂Se₃ by over half."], "caution": "Some of these results are doubtful; see the notes after them.", "values": {"sites": null}, "structure": {"cell": {"a": 3.969, "b": 11.949, "c": 7.712}, "sites": [["Pd", "4k", 0, 0, 0.2412], ["Pd", "8n", 0, 0.3298, 0.2325], ["Cu", "4i", 0, 0.1669, 0], ["Au", "2b", 0.5, 0, 0], ["Au", "2c", 0.5, 0, 0.5], ["Au", "4j", 0, 0.1672, 0.5]], "relaxed_in": "r²SCAN", "starting_structure": "a calculated one from the Alexandria database"}, "ground_state": {"method": "r²SCAN", "program": "dft", "energy_above_hull_meV_per_atom": 22, "magnetic_order": "none"}, "notes_on_the_results": {"notes": ["The gradients are for atoms at rest. Vzz is the tensor's principal value of largest size, in 10²¹ V/m², and η its asymmetry. C_Q is the size of eQVzz/h, for ¹⁹⁷Au, which has spin 3/2 and Q = +547 mb (Stone, IAEA, INDC(NDS)-0833, 2021). A site's number counts its element's sites in the structure's order. None is given as a value, since a gradient at Au didn't settle.", "At Au1, Vzz = −4.04 along c and η = 0.86, so ¹⁹⁷Au has C_Q = 53.5 MHz and its NQR line at 29.8 MHz. A coarser mesh of k-points changes it by 9%.", "At Au2, Vzz = −2.45 along a and η = 0.20, so ¹⁹⁷Au has C_Q = 32.4 MHz and its NQR line at 16.3 MHz. A coarser mesh of k-points changes it by 14%.", "The gradient at Au3 didn't settle, since its Vzz of about −1.06 changes by 0.35 on a coarser mesh of k-points.", "By Löwdin's projections, Au1's d orbitals hold 9.71 electrons, and dxy + dx²−y² − (dxz + dyz)/2 − dz² is −0.01, with z along the axis of Vzz; Au2's d orbitals hold 9.73 electrons, and dxy + dx²−y² − (dxz + dyz)/2 − dz² is +0.02, with z along the axis of Vzz. These counts move charge from anions to cations, so they compare only between sites with like neighbours, and to about 0.03 electron. A positive imbalance makes Vzz more positive, but uneven p orbitals, which aren't counted, often outweigh it.", "Vzz at other sites: Pd1 −2.17, Pd2 −1.99, Cu −1.00.", "At another element's site that isn't called unsure, a coarser mesh of k-points may change the gradient by up to a quarter, or by 0.04 × 10²¹ V/m² where it is small."]}, "run_times": {"this_property": ["r²SCAN single point with electric field gradients, 2 runs (12 atoms, 800 eV cutoff): 19 s (540 k-points) and 39 s (1,120 k-points) on 16 vCPUs (AMD EPYC).", "r²SCAN single point (12 atoms, 540 k-points): 26 s on 16 vCPUs (AMD EPYC).", "Together these used 22 vCPU-minutes."]}}